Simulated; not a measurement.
{"formula": "LiFe(SO4)F", "space_group": "P-1", "property": "lattice thermal conductivity", "of": {"temperature_K": 300}, "method": {"name": "the phonons' Boltzmann equation with three-phonon, four-phonon and isotope scattering but none by spins, and wave-like tunnelling between branches, on forces from r²SCAN+U", "program": "The DFT code, and phono3py 4.13, with our own scripts for the force constants, the four-phonon rates and the isotopes' scattering", "known_error": "In our test of r²SCAN near 300 K on 7 crystals with such strongly damped phonons, it was typically a factor of 1.4 from the measured value, and mostly too low. None of those was a metal or a magnet, or held hydrogen. Our first tests had four-phonon rates from the quartic constants alone. With this record's method, on r²SCAN's or r²SCAN+rVV10's forces from the DFT code, 68 crystals' conductivities near 300 K lay a median of 12% above their measured values, and missed them by a factor of 1.3 on average. Most of those have no molecular ion."}, "notes": ["The crystal is taken as perfectly ordered, and any mixing of its elements on one kind of site, as in a solid solution, would usually lower the conductivity, and greatly if their masses differ widely.", "The conductivity is a mean over directions, for the perfect lattice as it is at 0 K, whether or not that survives to this temperature.", "The force constants were fitted to the forces in 70 randomly displaced supercells, with Born charges found by perturbation theory with PBEsol+U, on the crystal as relaxed in that, with a U of 3.5 eV on Fe.", "The forces are those of the antiferromagnetic state that was calculated, at 0 K. Heat that the spins carry is left out, and so is their scattering of phonons. That scattering would lower the lattice's part, above all where the spins are disordered. In our test at 300 K, MnF₂, MnO and MnTe, and NiO and Fe₂O₃ with a U, came out at 0.7 to 1.4 times their measured conductivities, but Cr₂O₃ at 3.4 times.", "The strongest bonds set the cubic forces' share, which says little of a loosely held atom.", "The carriers' medians are weighted by the heat that each mode carries, and that of the free path needn't be the product of the other two. These medians follow whichever modes still carry the heat, so more scattering can raise them.", "Branches are counted from the lowest at each wavevector.", "The phonons' mesh has 441 wavevectors, and a listed mode's share of the heat is that of all its equivalent wavevectors together. The modes nearest Γ also stand for the longer waves that the mesh misses, so their shares, and those of the lowest frequencies, depend on the mesh.", "Tunnelling between branches is in the conductivity, and is left out of the shares of the heat and of the medians.", "An element's sites are numbered in the order in which the structure lists them.", "The heat capacity and the diffusivity too are the vibrations' alone.", "Wavevectors q are in the reciprocal axes of the conventional cell.", "The remaining notes are on the crystal's structure and ground state.", "In our tests on oxides, the gap in r²SCAN with a U missed measured ones by 0.5 eV on average, and was about as often too wide as too narrow.", "r²SCAN+U can choose the wrong magnetic order, or give one to a crystal that really has none."], "caution": "Some of these results are doubtful; see the notes after them.", "structure": {"cell": {"a": 5.164, "b": 5.507, "c": 7.243, "alpha": 105.97, "beta": 106.98, "gamma": 99.2}, "sites": [["Li", "2i", 0.2816, 0.6418, 0.3021], ["Fe", "1a", 0, 0, 0], ["Fe", "1b", 0, 0, 0.5], ["S", "2i", 0.3202, 0.6411, 0.7486], ["O", "2i", 0.0815, 0.6437, 0.8236], ["O", "2i", 0.2898, 0.7794, 0.597], ["O", "2i", 0.3195, 0.3659, 0.6451], ["O", "2i", 0.4124, 0.2381, 0.0802], ["F", "2i", 0.1205, 0.9054, 0.2528]], "relaxed_in": "r²SCAN+U (U = 2.5 eV on Fe)", "starting_structure": "a calculated one from the Materials Project"}, "values": {"conductivity_W_per_m_K": 2.5, "conductivity_by_axis_W_per_m_K": {"a": 2.5, "b": 2.6, "c": 2.4}, "principal_conductivities_W_per_m_K": [2.4, 2.5, 2.7], "isotopically_pure_conductivity_W_per_m_K": 2.5, "conductivity_in_100_nm_grains_W_per_m_K": 2.2, "conductivity_by_axis_within_one_100_nm_grain_W_per_m_K": {"a": 2.2, "b": 2.3, "c": 2.0}, "frequency_below_which_heat_is_carried_in_100_nm_grains_cm-1": {"50%": 70, "90%": 186}, "percent_of_heat_by_the_lowest_three_branches_in_100_nm_grains": 64, "lattice_thermal_diffusivity_mm2_per_s": 1.0, "isochoric_heat_capacity_MJ_per_m3_K": 2.52, "heat_carriers": {"median_free_path_nm": 11, "median_speed_km_per_s": 2.6, "median_lifetime_ps": 3.6, "percent_of_heat_capacity_that_carries_half_the_heat": 1.2}, "frequency_below_which_heat_is_carried_cm-1": {"50%": 60, "90%": 169}, "percent_of_heat_by_frequency_cm-1": {"0 to 25": 6, "25 to 50": 31, "50 to 75": 23, "75 to 100": 13, "100 to 125": 8, "125 to 150": 6, "150 to 175": 3, "175 to 200": 2, "200 to 225": 2, "225 to 250": 1, "over 250": 5}, "percent_of_heat_by_branch": {"1": 22, "2": 29, "3": 19, "4": 6, "5": 4, "6": 3, "7 to 48": 18}, "modes_that_carry_the_most_heat": [{"branch": 3, "at": "q = (0, 0, 1/7)", "equivalent_wavevectors": 2, "frequency_cm-1": 36, "speed_km_per_s": 5.0, "lifetime_ps": 16, "percent_of_heat": 3.0}, {"branch": 3, "at": "q = (1/9, 0, −1/7)", "equivalent_wavevectors": 2, "frequency_cm-1": 48, "speed_km_per_s": 5.6, "lifetime_ps": 10, "percent_of_heat": 2.7}, {"branch": 2, "at": "q = (0, 0, 1/7)", "equivalent_wavevectors": 2, "frequency_cm-1": 26, "speed_km_per_s": 3.7, "lifetime_ps": 22, "percent_of_heat": 2.4}, {"branch": 3, "at": "q = (1/9, 0, 0)", "equivalent_wavevectors": 2, "frequency_cm-1": 44, "speed_km_per_s": 5.6, "lifetime_ps": 8.5, "percent_of_heat": 2.3}, {"branch": 1, "at": "q = (1/9, 0, 0)", "equivalent_wavevectors": 2, "frequency_cm-1": 18, "speed_km_per_s": 2.8, "lifetime_ps": 35, "percent_of_heat": 2.2}, {"branch": 3, "at": "q = (0, 1/7, −1/7)", "equivalent_wavevectors": 2, "frequency_cm-1": 53, "speed_km_per_s": 5.2, "lifetime_ps": 7.4, "percent_of_heat": 1.9}, {"branch": 2, "at": "q = (1/9, 0, −1/7)", "equivalent_wavevectors": 2, "frequency_cm-1": 28, "speed_km_per_s": 3.3, "lifetime_ps": 20, "percent_of_heat": 1.8}, {"branch": 2, "at": "q = (0, 1/7, −1/7)", "equivalent_wavevectors": 2, "frequency_cm-1": 32, "speed_km_per_s": 3.9, "lifetime_ps": 11, "percent_of_heat": 1.7}], "heat_capacity_weighted_anharmonic_linewidth_percent_of_frequency": 4.7, "cubic_forces_at_classical_thermal_displacements_percent_of_harmonic": 15, "four_phonon_percent_of_heat_carrying_phonons_scattering": 14, "tunnelling_percent_of_conductivity": 19}, "ground_state": {"method": "r²SCAN+U", "program": "dft", "energy_above_hull_meV_per_atom": 9, "magnetic_order": "antiferromagnetic"}, "notes_on_the_results": {"notes": ["The isotopes' scattering is by Tamura's formula, with each atom's density of modes from our own sum over 20,833 wavevectors, in place of phono3py's widths.", "The four-phonon rates are our own sum of the golden rule. Beside the quartic constants, their amplitude has the cubic ones in second order, which cancel much of the quartic term where stiff bonds swing.", "Resonances, which the three-phonon rates already count, are subtracted from the four-phonon ones, and a rate that then falls below zero is set to zero.", "The direction of the lowest principal value lies 15° from c.", "The conductivity would be 15% higher without four-phonon scattering, and unchanged in the relaxation-time approximation.", "Our own correction for the longest sound waves, which phono3py's mesh samples poorly, gives 11% of the conductivity.", "The grains' walls are taken to scatter every phonon. The conductivity in grains includes 0.47 W/(m K) of tunnelling, which was calculated again with the walls' scattering added to the modes' widths. The values by axis within one grain include tunnelling.", "Tunnelling isn't calculated again for the mean values without four-phonon scattering and with one isotope of each element, but is held at 0.47 W/(m K).", "By the fitted force constants, the lowest optical mode at Γ is 78 cm⁻¹, with 70% of its kinetic energy on O (28% on O3 and 27% on O2), 15% on F and 13% on S; and the lowest mode of the waves that double the cell, at q = (0, 0, 1/2), is 44 cm⁻¹, with 61% of its kinetic energy on O (37% on O4 and 12% on O1), 15% on Fe (15% on Fe1) and 15% on S. A mode can be low because its atoms are heavy, so these shares needn't show which atom is held most loosely.", "At 300 K its phonons are strongly damped. Heat then also shifts their frequencies, which is left out, and can change the value by a third or more.", "A separate calculation of its harmonic spectrum, by frozen waves, found no imaginary mode at its own wavevectors."]}, "run_times": {"this_property": ["Drawing of randomly displaced supercells: 4 s on 4 vCPUs (AMD EPYC).", "r²SCAN+U single point, 74 runs (spin-polarised): from 45 s (96 atoms, 2×2×2 k-mesh) to 7.8 min (128 atoms, 4 k-points) on 16 vCPUs, summing to 3.1 h.", "PBEsol+U single point, 3 runs (32 atoms, spin-polarised): from 9 s (30 k-points) to 24 s (120 k-points) on 16 vCPUs (AMD EPYC), summing to 46 s.", "PBEsol+U search for the lowest filling of the orbitals (32 atoms, 8 k-points, spin-polarised, light settings): 87 s on 4 vCPUs (AMD EPYC).", "PBEsol+U relaxation (32 atoms, 30 k-points, spin-polarised, 6 steps): 19 s on 16 vCPUs (AMD EPYC).", "PBEsol+U single point with band energies, 2 runs (32 atoms, 120 k-points, spin-polarised): 49 s (bands at 76 k-points) and 55 s (bands at 116 k-points) on 16 vCPUs (AMD EPYC).", "PBEsol+U DFPT permittivity and Born charges with their ground state (32 atoms, 30 k-points, further k-points of its own for the field's response, spin-polarised): 2.7 min on 16 vCPUs (AMD EPYC).", "phono3py and our own script, phonon Boltzmann transport with three-phonon scattering and randomly sampled four-phonon processes, after a fit of force constants to given forces (16 atoms, 441 three-phonon q-points): 21 min on 16 vCPUs (AMD EPYC).", "Together these used 58 vCPU-hours."]}}